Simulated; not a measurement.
{"formula": "ZnGeN2", "space_group": "Pna2_1", "property": "point defect", "of": {"defect": "Sb on Ge's site"}, "method": {"name": "r²SCAN supercell at one k-point, searched from several starting structures in PBEsol, corrected for its size, and set against HSE06's band edges", "program": "VASP 6.6.1, with our DFT code for the band edges and the permittivity, and pydefect 0.10.1 for the correction", "known_error": "Twenty donors' levels were 0.15 eV from measured ones on average, but the seven deeper than 0.1 eV were 0.4 off and the worst 1.4; formation energies were 0.5 eV off for Schottky and Frenkel pairs, nearly all in halides, and a like calculation of neutral oxygen vacancies was 0.8 eV off."}, "notes": ["Charges from +1 to −1 were calculated, in a supercell of 64 atoms whose images lie 9.9 Å apart. There, at one k-point, VASP relaxed nine defect structures with PBEsol, and then, with r²SCAN, the best at each charge that the defect held. A relaxation stops, often at its first step in the second functional, once it is predicted to gain under 4 meV more in the first or 8 meV in the second, and that gain is counted. One that runs out of steps may have up to 50 meV left. The size correction (after Kumagai and Oba) uses a static permittivity of 9.6 to 10.5 by axis.", "The remaining notes are on the crystal's structure and ground state.", "The gap in r²SCAN is typically 20 to 30% too narrow, by our tests."], "caution": "Some of these results are doubtful; see the notes after them.", "structure": {"cell": {"a": 5.447, "b": 6.425, "c": 5.187}, "sites": [["Zn", "4a", 0.0837, 0.1245, 0], ["Ge", "4a", 0.0766, 0.6254, 0.0009], ["N", "4a", 0.0661, 0.61, 0.3596], ["N", "4a", 0.0979, 0.1403, 0.393]], "relaxed_in": "r²SCAN", "starting_structure": "a measured one from the Crystallography Open Database"}, "values": {"host_band_gap_eV": 3.25, "stable_charges": [1, 0], "further_charges_may_be_stable": true, "transition_levels": [{"charges": "+1/0", "above_valence_band_eV": null, "below_conduction_band_eV": null}], "formation_energy_with_fermi_level_at_valence_band_top_eV": {"+1": 0.48, "0": null}, "formation_energy_with_fermi_level_in_mid_gap_eV": 2.11, "growth_for_these_energies": {"chemical_potentials_from_elements_at_0_K_eV": {"Sb": -0.15, "Ge": 0.0}, "in_equilibrium_with": ["elemental Ge", "elemental Zn", "solid ZnSb₂ (structure by analogy)"]}}, "ground_state": {"method": "r²SCAN", "program": "our DFT code", "energy_above_hull_meV_per_atom": 0, "magnetic_order": "none"}, "notes_on_the_results": {"notes": ["Aligned by the mean electrostatic potential, HSE06's valence-band top lies 0.63 eV below r²SCAN's, and its conduction-band bottom 0.28 eV above r²SCAN's, whose gap is 2.34 eV with the supercell's settings. Unless it is said below, a deep level stays put while those edges move, so its depth changes by that edge's shift.", "The level (+1/0) isn't settled: at a charge of 0, the search for a trapped electron found only one that has at most a quarter of its orbital on any one atom, and whose depth this method can't give. Whatever that state's energy, the charges +1 and −1 cross 3.23 eV above the valence-band top and 0.02 eV below the conduction-band bottom, so the donor level is at least that deep.", "At a charge of +1, it has 4 N at 1.98 Å, where Ge had 4 N at 1.86 Å. At a charge of −1, it has 3 N at 2.03 to 2.07 Å, where Ge had 4 N at 1.86 Å, and one N atom has moved 1.0 Å away from the defect's site.", "By these energies the crystal can't form from N₂ at 1000 K and 1 bar (−1.03 eV for N), so the growth that needs the least of that gas is taken, whether or not it is the best.", "These further numbers aren't settled. A state at a charge of 0 isn't counted, since a carrier might trap itself more deeply. If it is counted, then by r²SCAN's own states, at +1, 0 and −1, the metastable (+1/0) lies 0.00 eV below the conduction-band bottom. At a charge of 0 the search for a trapped electron found one that is bound by 0.19 eV, but only 23% of it lies on its leading atom. The distortion that traps the electron costs 0.84 eV, so that its light would peak at 2.22 eV.", "Whether a charge more negative than 0 is stable isn't known, since that turns on an energy that this method can't give.", "These numbers aren't settled, and are only for information. With the Fermi level at the valence-band top, the formation energy came out at 3.71 eV or less at a charge of 0 and 6.94 eV at −1. A bound isn't a run's energy, but that of the next charge with a weakly bound carrier added.", "Only the nearest neighbours are listed, so longer bonds may be left out. HSE06 often makes so wide a gap too narrow, by a few tenths of an eV or, in the widest, by over 2 eV, so levels may lie further from one edge or both than is given, and one just inside the true gap may be missed. The edges' error also passes into the formation energies of charged states, and of those with a shallow or localised carrier."]}, "run_times": {"this_property": ["Our DFT code, r²SCAN single point (16 atoms, 54 k-points): 8 s on 4 vCPUs (AMD EPYC).", "Our DFT code, HSE06 single point (16 atoms, 54 k-points): 57 s on 16 vCPUs (Intel Xeon).", "Our DFT code, r²SCAN single point with band energies (16 atoms, 108 k-points, bands at 4 k-points): 30 s on 4 vCPUs (Intel Xeon).", "Our DFT code, r²SCAN DFPT Γ-point phonons, permittivity and Born charges with their ground state (16 atoms, 96 k-points, 800-point k-mesh for the field's response in a reduced basis): 14 min on 16 vCPUs (AMD EPYC).", "pydefect, finite-size charge corrections, 12 runs: 2 to 3 s each on 4 vCPUs (AMD EPYC), summing to 29 s.", "Its runs, timed or not, include those on the perfect crystal, and any on an element, but not those behind its hull of competing phases."]}}